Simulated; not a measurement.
{"formula": "C3H10NO5P", "space_group": "P2_1/c", "property": "orbital make-up of the electronic states", "method": {"name": "r²SCAN+rVV10, with Löwdin's projections of the states", "program": "our DFT code", "known_error": "In our tests on 61 crystals, our DFT code and VASP agreed within 0.05 eV on a centre and 1 point on a share nine times in ten, but another choice of orbitals often changes a share by 10 to 60% of itself, and typically moves a centre by 0.1 eV, or by 0.3 for an early metal's d and 0.7 for a metal's p."}, "notes": ["Our DFT code projects the states on free atoms' orbitals, made orthogonal by Löwdin's method, and our own script averages over energy, so counts and shares are approximate.", "A shell's centre is the mean energy of the middle 80% of its filled states, over all its element's atoms, and its marks are the means around their 10% and 90% points. Its count includes its share of the bonds, so a formally empty shell has one too.", "What a shell has below the lowest energy that is counted, as in the 2s bands of N, O and F, is left out, so its count can be short.", "Energies are from the valence-band top, and states are counted down to −12 eV. A shell may have gaps between its marks, so its centre is a mean and needn't be a level. Weight in a distant band can pull a mark far out, and the centre too.", "The shares of the highest filled and the lowest empty state are means over any states that are degenerate with them. Those within 0.3 eV can differ, since a flatter band nearby can outweigh that state.", "The rest of the states lies in shells that aren't named, such as most elements' outer s, or in no orbital, as between the atoms.", "The remaining notes are on the crystal's structure and ground state.", "In a crystal of molecules, the gap in r²SCAN+rVV10 was typically 35 to 45% narrower than by G₀W₀ in our tests."], "structure": {"cell": {"a": 6.629, "b": 14.527, "c": 9.502, "beta": 127.55}, "sites": [["C", "4e", 0.0515, 0.1182, 0.1723], ["C", "4e", 0.1231, 0.5483, 0.3302], ["C", "4e", 0.3301, 0.5942, 0.3314], ["H", "4e", 0.0901, 0.0548, 0.6617], ["H", "4e", 0.1153, 0.1713, 0.273], ["H", "4e", 0.1354, 0.5553, 0.8051], ["H", "4e", 0.1407, 0.0254, 0.4405], ["H", "4e", 0.2216, 0.0824, 0.2062], ["H", "4e", 0.2403, 0.7444, 0.5588], ["H", "4e", 0.2145, 0.5063, 0.45], ["H", "4e", 0.2211, 0.1729, 0.5621], ["H", "4e", 0.3659, 0.1707, 0.0137], ["H", "4e", 0.4507, 0.1057, 0.689], ["P", "4e", 0.0802, 0.6733, 0.5385], ["O", "4e", 0.1398, 0.219, 0.9775], ["O", "4e", 0.2326, 0.6038, 0.6863], ["O", "4e", 0.2631, 0.1088, 0.604], ["O", "4e", 0.3427, 0.5882, 0.2093], ["O", "4e", 0.4891, 0.6394, 0.4804], ["N", "4e", 0.027, 0.5139, 0.8249]], "relaxed_in": "r²SCAN+rVV10", "starting_structure": "a measured one from the Crystallography Open Database"}, "values": {"filled_shells": {"C 2p": {"electrons_per_atom": 2.6, "centre_eV": -4.8, "lower_mark_eV": -9.0, "upper_mark_eV": -1.5}, "H 1s": {"electrons_per_atom": 0.6, "centre_eV": -5.51, "lower_mark_eV": -9.2, "upper_mark_eV": -1.7}, "P 3p": {"electrons_per_atom": 1.7, "centre_eV": -4.64, "lower_mark_eV": -8.3, "upper_mark_eV": -2.7}, "O 2p": {"electrons_per_atom": 4.9, "centre_eV": -2.66, "lower_mark_eV": -6.9, "upper_mark_eV": -0.4}, "N 2p": {"electrons_per_atom": 4.0, "centre_eV": -6.39, "lower_mark_eV": -8.6, "upper_mark_eV": -2.6}}, "shares_within_0.3_eV_of_the_valence_band_top_percent": {"O 2p": 72, "C 2p": 15, "H 1s": 9, "N 2p": 1, "P 3p": 1, "the rest": 4}, "shares_within_0.3_eV_of_the_conduction_band_bottom_percent": {"C 2p": 50, "O 2p": 33, "H 1s": 7, "P 3p": 1, "the rest": 9}, "shares_of_the_highest_filled_state_percent": {"O 2p": 68, "C 2p": 17, "H 1s": 9, "P 3p": 1, "N 2p": 1, "the rest": 4}, "shares_of_the_lowest_empty_state_percent": {"C 2p": 44, "O 2p": 30, "H 1s": 12, "P 3p": 1, "the rest": 12}}, "ground_state": {"method": "r²SCAN+rVV10", "program": "our DFT code", "energy_above_hull_meV_per_atom": 162, "magnetic_order": "none"}, "run_times": {"this_property": ["Our DFT code, r²SCAN+rVV10 single point with density of states (80 atoms, 48 k-points, 288-point k-mesh for the density of states): 10 min on 16 vCPUs (Intel Xeon)."]}}